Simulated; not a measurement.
{"formula": "Ta6O13(TeO3)2", "space_group": "P6_3/m", "property": "point defect", "of": {"defect": "C on O's site", "site": ["O", "12i", 0.057, 0.6324, 0.561]}, "method": {"name": "HSE06 supercell at one k-point, with the atoms held where r²SCAN+rVV10 left them after a search in PBEsol, and corrected for its size", "program": "VASP 6.6.1, with our DFT code for the band gap and the permittivities, and pydefect 0.10.1 for the correction"}, "notes": ["In such a compound of Ta, HSE06's gap may be too wide as well as too narrow, and the levels' depths err with it.", "The remaining notes are on the crystal's structure and ground state.", "In a wide-gap oxide of Ti, V, Nb, Ta, Mo or W, the gap in r²SCAN+rVV10 is typically 0 to 15% below the measured edge of absorption, by our tests."], "caution": "Some of these results are doubtful; see the notes after them.", "structure": {"cell": {"a": 6.228, "c": 20.575}, "sites": [["Ta", "12i", 0.0015, 0.3615, 0.1588], ["Te", "4f", "1/3", "2/3", 0.5123], ["O", "4f", "1/3", "2/3", 0.1384], ["O", "4f", "1/3", "2/3", 0.6672], ["O", "6h", 0.036, 0.415, 0.25], ["O", "12i", 0.0007, 0.7536, 0.1567], ["O", "12i", 0.057, 0.6324, 0.561]], "relaxed_in": "r²SCAN+rVV10", "starting_structure": "a guess, made by putting other elements into another crystal's structure, and relaxing or resizing it with learned potentials"}, "values": {"host_band_gap_eV": 4.33, "stable_charges": [4, 2, -2], "further_charges_may_be_stable": true, "transition_levels": [{"charges": "+4/+2", "above_valence_band_eV": 2.39, "below_conduction_band_eV": 1.95}, {"charges": "+2/-2", "above_valence_band_eV": 2.55, "below_conduction_band_eV": 1.78}]}, "ground_state": {"method": "r²SCAN+rVV10", "program": "our DFT code", "energy_above_hull_meV_per_atom": 0, "magnetic_order": "none"}, "notes_on_the_results": {"notes": ["Charges from +4 to −2 were calculated, in a supercell of 162 atoms whose images lie 10.8 Å apart. There, at one mean-value k-point, away from Γ, VASP relaxed 24 defect structures with PBEsol, and then, with r²SCAN+rVV10, the best at each charge that the defect held. A relaxation stops, often at its first step in the second functional, once it is predicted to gain under 4 meV more in the first or 8 meV in the second, and that gain is counted. One that runs out of steps may have up to 50 meV left. The size correction (after Kumagai and Oba) uses a static permittivity of 25 to 31 by axis. Of three sites it is on the one that is lowest at a charge of −2, by 2.15 and 2.50 eV in PBEsol. Its other charges were started only there, and on another site its levels may differ. Of the five sites that O has, only three were calculated.", "VASP then ran HSE06 on seven of the defect's structures and on the perfect cell, with the atoms held. Those are the states that were stable in r²SCAN or might become so, and the hybrid hasn't tested any other charge. The valence-band top is the perfect cell's highest level, moved by r²SCAN's step from its k-point to the true top, and the gap of 4.3 eV is HSE06's by our DFT code. These values leave out spin–orbit coupling, which narrows the ground state's gap by 0.05 eV.", "As the Fermi level rises through the gap, the defect's charge goes from +4 to +2, then −2. (+4/+2) lies 2.39 eV above the valence-band top and 1.95 eV below the conduction-band bottom. It takes more than one electron at once (negative U), and there the charge +3 lies 0.61 eV higher. (+2/−2) lies 2.55 eV above the valence-band top and 1.78 eV below the conduction-band bottom. It takes more than one electron at once (negative U), and there the charge +1 lies 1.35 eV higher, 0 lies 0.83 eV higher and −1 lies 0.21 eV higher.", "Counting from the valence-band top, the study from r²SCAN+rVV10's energies, in the same gap, has (+4/−2) at 2.38 eV.", "At a charge of −2, it has 2 Te at 2.01 Å and 1 Ta at 2.11 Å, where O had 1 Te at 1.91 Å and 1 Ta at 2.05 Å, and lies 0.3 Å off the site. At a charge of +2, it has 2 O at 1.42 to 1.48 Å and 1 Ta at 2.08 Å, where O had 1 Te at 1.91 Å and 1 Ta at 2.05 Å (of which 1 Te is now 2.25 Å away), and lies 1.3 Å off the site. At a charge of +4, it has 2 O at 1.27 to 1.37 Å, where O had 1 Te at 1.91 Å and 1 Ta at 2.05 Å (of which 1 Ta is now 2.42 Å away and 1 Te is now 2.91 Å away), and lies 1.7 Å off the site.", "At a charge of +4, HSE06 leaves a force of 0.9 eV/Å, net of any in the perfect cell, on an atom, so that state might gain up to some tenths of an eV by relaxing.", "No charge more positive than +4 was calculated, though it may reach one, so a level may be missing. Only the nearest neighbours are listed, so longer bonds may be left out."], "on_the_method": {"known_error": "Only two deep acceptors' levels were checked, which were 0.06 and 0.13 eV deeper than measured."}}, "run_times": {"this_property": ["Our DFT code, r²SCAN single point, 2 runs (54 atoms): 13 s (32 k-points) and 17 s (72 k-points) on 16 vCPUs.", "Our DFT code, r²SCAN single point with band energies, 4 runs (54 atoms): from 15 s (50 k-points, bands at 4 k-points) to 25 s (32 k-points, bands at 25 k-points) on 16 vCPUs (AMD EPYC), summing to 86 s.", "Our DFT code, HSE06 single point with band energies (54 atoms, 9 k-points, bands at 3 k-points): 2.7 min on 32 vCPUs (AMD EPYC).", "Our DFT code, r²SCAN DFPT Γ-point phonons, permittivity and Born charges with their ground state (54 atoms, 32 k-points, further k-points of its own for the field's response): 5.2 min on 16 vCPUs (AMD EPYC).", "pydefect, finite-size charge corrections, 33 runs: 2 to 4 s each on 4 vCPUs, summing to 1.7 min.", "Its runs, timed or not, include those on the perfect crystal, and the semilocal search for the defect's structures."]}}